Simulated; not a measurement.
{"property": "core-level binding energies and their shifts (XPS)", "surface": "bare β-Si₃N₄(0001)", "species": "CF4 (carbon tetrafluoride), adsorbed whole. 1 of its F is bonded to 1 Si of the surface.", "structure_from": "r²SCAN+rVV10 in our DFT code relaxed it, after a search with a learned potential. It's the lowest structure found in which the adsorbate stays whole, but the search also met a lower product of a reaction. In that functional it lies at -0.42 eV from the clean slab and the free adsorbate.", "series": ["Core levels after adsorption of the fluoromethanes on bare β-Si₃N₄(0001), changing the number of F", "Core levels after adsorption of the fluorocarbons on bare β-Si₃N₄(0001), changing the carbon frame", "Core levels after adsorption of compounds of C on bare β-Si₃N₄(0001), changing the ligands", "Core levels after adsorption of CF4 on β-Si₃N₄(0001), changing how the surface is ended"], "slab": "The slab was cut from the bulk crystal, with five atomic planes. Its lowest layers are held at the bulk's places, and their cut bonds are capped with H. Its top was annealed with the learned potential PET-MAD-S 1.6, and r²SCAN+rVV10 then chose among several forms. Here its cell has 45 Si, 60 N, 18 H, C and 4 F in all, on 1.50 nm², which makes 0.67 of the added species per nm². This is the cleaved face, whose threefold Si and twofold N atoms have states in the gap. The crystal's own narrow channels run straight through the slab, to its held back. The clean face is metastable, as a rearranged form of a slab of 123 atoms lies about 1.5 eV lower in r²SCAN+rVV10.", "definition": "A binding energy is the energy that takes one electron out of that atom's core shell, with the other electrons relaxed and the nuclei held, as in the main line of an X-ray photoelectron spectrum (XPS). It counts from the clean face's vacuum level, with the substrate's own lines held where they are on the clean face, as spectra are aligned in practice. A measured spectrum counts from the sample's Fermi level, and so lies several eV lower, so it's the distances between the lines here, the substrate's included, that compare with one. A shift is this line less the other, so that a positive one is a higher binding energy. Its initial-state part is the change in the depth of the shell's Kohn–Sham level without a hole, and its final-state part is the rest, which is negative where the hole is better screened. Satellites, multiplets and vibrations are left out.", "method": "Plane-wave PAW DFT in VASP 6.6.1, in r²SCAN, HSE06 and PBEsol, all on that one structure, with a cutoff of 450 eV, real-space projectors, Gaussian smearing of 0.05 eV, the Γ point, and the Coulomb kernel cut off across the vacuum. The PAW files are Si_GW, N_GW, H, C and F. Each energy is the difference of two self-consistent total energies, with and without the hole (ΔSCF). The hole is spherical and has no spin, and the rest of the core is frozen. The runs have no spin. The electron leaves the slab. Our own classical correction turns the thin slab, with a hole in every cell, into a thick solid with one hole. It treats the hole as a charge in a layered dielectric (after Komsa and Pasquarello, Phys. Rev. Lett. 110, 095505, 2013), whose permittivity is the slab's own answer to a field in r²SCAN. With a hole the bands' fillings are held, with few or no empty bands, so VASP's warnings of too few bands and of their order are expected. The energy is minimised until a step gains under 3 meV, or for at most 16 steps (twice, if those still gain over 30), in PBEsol from the ground state's orbitals, and then in each other functional from the last one's. That aims at the state which grows out of the ground state, though where the hole pulls an empty level down, electrons can drift into it. Charges are Bader's, from critic2, and count the hole's own. They're only a rough guide to a shift, since a hole makes its atom's basin swell, and the border between two atoms of one element moves easily. So a species' gain of Bader electrons overstates what the hole draws from the slab, most of all where its atom is bonded to the surface. A bond here is a distance within about 0.4 Å of the sum of two covalent radii.", "scale": "The calculation gives only differences, so each functional is made to match one measured line of each element, which no shift depends on: F 1s at 694.31 eV in HF gas (as given by Beach, 1985); C 1s at 290.84 eV in CH4 gas (as given by Wang and Chong, 2025); Si 2p3/2 at 107.1 eV in SiH4 gas (our estimate from the 107.3 eV that Ozaki et al., 2016 give for Si 2p, which we take for the doublet's centre); N 1s at 405.52 eV in NH3 gas (as given by Jana and Herbert, 2023).", "known_errors": "Our lab check was on OH, water and small molecules on oxides, half of them on TiO₂. r²SCAN missed 14 measured shifts between two lines of one element in one sample by 0.30 eV on average, or 11% of their mean size (HSE06 by 0.31 eV and PBEsol by 0.29 eV), and by 1.1 at most, and had the right sign in 14 of the 14 of 0.2 eV or more. It missed 4 distances between lines of unlike elements by 0.34 eV on average, or 0.16% (HSE06 by 0.26 eV and PBEsol by 0.53 eV), and by 0.5 at most. That met our own marks. It had no case like this one, with such a species on this sort of substrate, so these values' errors may be larger. On the molecules by which we chose the PAW files, r²SCAN's shifts differed on average from those of all-electron PySCF, whose whole core relaxes, by 0.03 eV for F (3%; 8 molecules; 0.01 eV in the final-state part alone), 0.05 eV for C (1%; 10 molecules; 0.03 eV in the final-state part alone), 0.18 eV for Si (7%; 6 molecules; 0.11 eV in the final-state part alone) and 0.04 eV for N (1%; 8 molecules; 0.02 eV in the final-state part alone). In tests on a few insulators and semiconductors, a line moved by 0.03 eV on average and 0.16 at most with the holes twice as far apart, at the same coverage (21 holes, in PBEsol); by 0.03 eV on average and 0.10 at most with a thicker slab (9 holes, in PBEsol); by 0.01 eV on average and 0.08 at most with a finer k-mesh (15 holes, in PBEsol); by 0.03 eV on average and 0.13 at most with a cutoff of 600 eV and exact projectors (9 holes, in r²SCAN). Between our thin slabs of one compound, the distance of the substrate's own lines from each other varies by up to about 0.4 eV (0.7 in SrTiO₃). No shift of a surface species from a free molecule was checked against measurements, and such a one also has the error of the face's vacuum level. The lines are for this coverage, and include the field of the species in the other cells. In three PBEsol tests outside metals, a quarter of the coverage moved a line by 0.14 to 0.37 eV, or 14 to 27% of the species' change to the vacuum level. A line also depends on its structure: bonds 0.02 Å shorter moved one molecule's Hf 4f by 0.22 eV.", "substrate": {"about": "Its own lines are of a hole on one atom near the clean slab's middle, which is only 3 Å under its outermost atoms, moved by their initial-state shifts to the mean of that element's atoms there.", "binding_energy_eV": {"Si 2p3/2": {"r²SCAN": 106.81, "HSE06": 106.81, "PBEsol": 106.73}, "N 1s": {"r²SCAN": 402.64, "HSE06": 402.66, "PBEsol": 402.81}}, "standard_deviation_of_those_atoms'_levels_in_r²SCAN_eV": {"Si": 0.15, "N": 0.25}, "electronic_permittivity_in_the_slab's_middle_in_r²SCAN": 4.3, "change_of_the_vacuum_level_from_the_clean_face's_in_r²SCAN_eV": -0.53}, "lines": [{"line": "F 1s", "atom": "F1", "which_is": "F in CF4, bonded to C, and to Si of the surface", "atoms_like_it_with_itself": 1, "bond_lengths_ang": {"C": [1.43], "surface Si": [1.96]}, "height_over_the_clean_face's_outermost_heavy_atom_ang": 1.2, "binding_energy_eV": {"r²SCAN": 695.1, "HSE06": 695.08, "PBEsol": 694.96}, "shifts": [{"from": "free CF4's F bonded to C", "eV": {"r²SCAN": -0.29, "HSE06": -0.34, "PBEsol": -0.37}, "initial-state_part_in_r²SCAN_eV": 2.07, "final-state_part_in_r²SCAN_eV": -2.36}], "in_r²SCAN": {"bader_charge_without_and_with_the_hole_e": [-0.7, 0.0], "species'_gain_of_bader_electrons_with_the_hole": 0.12, "correction_for_the_hole's_images_already_included_eV": 2.11}}, {"line": "C 1s", "atom": "C2", "which_is": "C in CF4, bonded to 4 F", "atoms_like_it_with_itself": 1, "bond_lengths_ang": {"F": [1.29, 1.3, 1.3, 1.43]}, "height_over_the_clean_face's_outermost_heavy_atom_ang": 2.3, "doubt": "Its energy was slow to settle, probably as electrons drifted into a level that the hole pulls down. So every functional's value may include some or all of that transfer, and a measured line may be split, or lie higher. The functionals differ by over 1 eV, which is far more than usual.", "binding_energy_eV": {"r²SCAN": 301.2, "HSE06": 301.78, "PBEsol": 300.76}, "shifts": [{"from": "free CF4's C bonded to 4 F", "eV": {"r²SCAN": -0.52, "HSE06": -0.2, "PBEsol": -0.64}, "initial-state_part_in_r²SCAN_eV": 1.69, "final-state_part_in_r²SCAN_eV": -2.21}], "in_r²SCAN": {"bader_charge_without_and_with_the_hole_e": [2.61, 1.49], "species'_gain_of_bader_electrons_with_the_hole": 0.43, "correction_for_the_hole's_images_already_included_eV": 2.11}}, {"line": "F 1s", "atom": "F3", "which_is": "F in CF4, bonded to C", "atoms_like_it_with_itself": 3, "bond_lengths_ang": {"C": [1.3]}, "height_over_the_clean_face's_outermost_heavy_atom_ang": 3.0, "doubt": "Its energy was slow to settle, probably as electrons drifted into a level that the hole pulls down. So every functional's value may include some or all of that transfer, and a measured line may be split, or lie higher. ", "binding_energy_eV": {"r²SCAN": 695.81, "HSE06": 695.82, "PBEsol": 695.68}, "shifts": [{"from": "free CF4's F bonded to C", "eV": {"r²SCAN": 0.41, "HSE06": 0.4, "PBEsol": 0.35}, "initial-state_part_in_r²SCAN_eV": 1.59, "final-state_part_in_r²SCAN_eV": -1.18}], "in_r²SCAN": {"bader_charge_without_and_with_the_hole_e": [-0.64, 0.09], "species'_gain_of_bader_electrons_with_the_hole": 0.1, "correction_for_the_hole's_images_already_included_eV": 2.34}}, {"line": "Si 2p3/2", "atom": "Si4", "which_is": "surface Si bonded to 3 N, and to F of the species", "atoms_like_it_with_itself": 1, "bond_lengths_ang": {"N": [1.6, 1.71, 1.76], "species F": [1.96]}, "height_over_the_clean_face's_outermost_heavy_atom_ang": -0.4, "binding_energy_eV": {"r²SCAN": 107.61, "HSE06": 107.69, "PBEsol": 107.48}, "shifts": [{"from": "the substrate's own line", "eV": {"r²SCAN": 0.8, "HSE06": 0.88, "PBEsol": 0.75}, "initial-state_part_in_r²SCAN_eV": 0.72, "final-state_part_in_r²SCAN_eV": 0.08}], "in_r²SCAN": {"bader_charge_without_and_with_the_hole_e": [3.02, 2.91], "correction_for_the_hole's_images_already_included_eV": 1.83}}], "agreement_of_the_functionals": {"shifts_whose_sign_they_agree_on": 4, "shifts_whose_sign_they_disagree_on": 0, "their_mean_span": "0.18 eV, or 36% of the shifts' mean size"}, "clean_face's_top_atoms'_binding_energies_in_r²SCAN_eV": ["Si bonded to 3 N, 0.5 Å deep: 107.24", "Si bonded to 4 N, 1.6 Å deep: 106.64"], "structure": {"about": "In Å, with z along the outward normal. The atoms with lines are numbered, and the rest of the species and the slab's nearest atoms follow.", "cell_ang": [[13.158, 0.0, 0.0], [-6.579, 11.395, 0.0], [0.0, 0.0, 21.0]], "atoms": ["F1 0.00 0.00 0.00", "C2 -0.76 -0.52 1.09", "F3 0.09 -1.21 1.79", "Si4 -0.67 0.93 -1.58", "F -1.72 -1.25 0.63", "F -1.21 0.51 1.75", "N -2.27 0.97 -1.41", "N 0.00 0.05 -2.88", "N 0.17 2.43 -1.21", "Si -0.52 0.82 -4.36", "Si -3.18 1.03 -2.81", "N 0.20 -2.39 -1.42", "Si 1.85 2.40 -1.67", "Si -0.63 3.89 -1.67", "Si 0.66 -1.57 -2.82", "N 2.63 1.02 -1.41", "N -2.24 0.98 -4.34", "N 0.18 2.42 -4.34", "N -1.77 3.75 -2.91", "N -3.93 -2.77 -1.41", "Si -0.62 -3.74 -1.68"]}, "run_times": ["the ground state of a slab in VASP, in PBEsol and then r²SCAN and then HSE06, with its answer to a field (128 atoms): 1,600 s on 16 vCPUs (Intel Xeon).", "a core hole of a slab in VASP, in PBEsol and then r²SCAN and then HSE06, 4 runs (128 atoms): 893 to 1,037 s each on 16 vCPUs (AMD EPYC, Intel Xeon)."]}